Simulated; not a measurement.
{"formula": "Gd6FeCl10", "space_group": "P-1", "property": "altermagnetism and spin splitting", "method": {"name": "r²SCAN+rVV10", "program": "dft", "known_error": "Its classing of a given order agreed with a second analysis for all 137 antiferromagnets in our tests, so it is as sure as the calculated order and structure."}, "notes": ["The remaining notes are on the crystal's structure and ground state.", "Without a U, the gap in r²SCAN+rVV10 of a compound with moments on an open d shell can be several times too narrow.", "r²SCAN+rVV10 can choose the wrong magnetic order, or give one to a crystal that really has none.", "r²SCAN puts the magnetic metals Cr, Fe and Co too low in energy beside many of their compounds, so this crystal's energy above the hull may be too high."], "structure": {"cell": {"a": 7.101, "b": 8.722, "c": 8.688, "alpha": 110.16, "beta": 97.35, "gamma": 107.43}, "sites": [["Gd", "2i", 0.0206, 0.6939, 0.8977], ["Gd", "2i", 0.1285, 0.0477, 0.7542], ["Gd", "2i", 0.3866, 0.1567, 0.2036], ["Fe", "1a", 0, 0, 0], ["Cl", "2i", 0.0954, 0.3723, 0.8309], ["Cl", "2i", 0.1857, 0.7294, 0.6334], ["Cl", "2i", 0.2598, 0.0812, 0.4622], ["Cl", "2i", 0.3743, 0.4774, 0.287], ["Cl", "2i", 0.4479, 0.8245, 0.0782]], "relaxed_in": "r²SCAN+rVV10", "starting_structure": "a guess, made by putting other elements into another crystal's structure, and relaxing or resizing it with learned potentials"}, "values": {"is_altermagnet": false, "largest_spin_moment_within_a_sphere_μB": 7.09}, "ground_state": {"method": "r²SCAN+rVV10", "program": "dft", "energy_above_hull_meV_per_atom": 3, "magnetic_order": "antiferromagnetic"}, "notes_on_the_results": {"notes": ["In the calculated order, Fe spins are opposed in all of the Fe–Fe pairs at 7.10 Å and in all at 8.69 Å. In the calculated order, Gd spins are parallel out to 3.83 Å, and opposed in all of the Gd2–Gd2 pairs at 4.25 Å and in all of the Gd1–Gd1 pairs at 4.29 Å. An element's sites are numbered as they come in the structure. The real crystal's pattern can be another.", "It isn't an altermagnet, since a translation takes one spin's atoms to the other's, which makes the two spins' bands the same at every k-point. None of the orders that were searched is one."]}}